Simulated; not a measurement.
{"formula": "In2TeS4", "space_group": "I4/m", "property": "electronic permittivity and Born charges", "method": {"name": "HSE06 perturbation theory, with the ions held, on the structure from r²SCAN+rVV10", "program": "dft", "known_error": "In our tests of HSE06 on 19 crystals without moments, the electronic permittivity was typically 2% from the measured one, and at worst 35% too low."}, "notes": ["The indices and the reflectance, at normal incidence, hold well below the gap and above the vibrations, and the polarisability is by Clausius and Mossotti's relation. A single permittivity is a mean over directions, and the single index and the reflectance follow from the mean electronic permittivity. The principal indices are listed lowest first, and the birefringence is their spread.", "Tensors have x along a and y in the plane of a and b, and a Born tensor is that of the atom at its site's listed position, with a row for each direction of the field.", "The structure's stability wasn't tested in HSE06.", "The values leave out spin–orbit coupling.", "The remaining notes are on the crystal's structure and ground state.", "The gap in r²SCAN+rVV10 is typically 20 to 30% too narrow, by our tests."], "structure": {"cell": {"a": 7.276, "c": 6.757}, "sites": [["In", "4d", 0, 0.5, 0.25], ["Te", "2a", 0, 0, 0], ["S", "8h", 0.1811, 0.3242, 0]], "relaxed_in": "r²SCAN+rVV10", "starting_structure": "a calculated one from the Alexandria database"}, "values": {"electronic_permittivity": 7.04, "refractive_index": 2.65, "principal_refractive_indices": [2.4, 2.772, 2.772], "birefringence": 0.371, "reflectance_below_the_gap": 0.205, "electronic_polarisability_Å3_per_formula_unit": 28.5, "electronic_permittivity_tensor": [[7.68, 0, 0], [0, 7.68, 0], [0, 0, 5.76]], "born_charges_e": [{"site": "In", "mean": 3.07, "tensor": [[2.77, 0.94, 0], [-0.94, 2.77, 0], [0, 0, 3.69]]}, {"site": "Te", "mean": 3.29, "tensor": [[5.08, -1.16, 0], [1.16, 5.08, 0], [0, 0, -0.3]]}, {"site": "S", "mean": -2.36, "tensor": [[-1.39, -0.15, 0], [0.21, -3.92, 0], [0, 0, -1.77]]}]}, "ground_state": {"method": "r²SCAN+rVV10", "program": "dft", "energy_above_hull_meV_per_atom": 48, "magnetic_order": "none"}, "run_times": {"this_property": ["HSE06 single point (7 atoms, 3×3×3 k-mesh): 7 s on 16 vCPUs (AMD EPYC).", "HSE06 DFPT permittivity and Born charges with their ground state (7 atoms, 3×3×3 k-mesh, 4×4×4 k-mesh for the field's response in a reduced basis, 2×2×2 k-mesh for the exact exchange in that response): 8.9 min on 16 vCPUs (AMD EPYC).", "Together these used 2.4 vCPU-hours."]}}